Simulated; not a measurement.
{"formula": "Ag14GaSn", "space_group": "Amm2", "property": "Mössbauer parameters", "of": {"nucleus": "119Sn"}, "method": {"name": "r²SCAN", "program": "dft", "known_error": "In our tests its isomer shifts missed 27 measured ones by 0.12 mm/s on average, and its splittings were typically a quarter off, and too large for tin(II)."}, "notes": ["The parameters are for atoms at rest. Velocities are for the γ ray of 23.87 keV.", "The isomer shift is against CaSnO₃ or SnO₂, from the density at the nucleus by a straight line that is fitted to the measured shifts of 27 sites. How well it ranks similar crystals hasn't been tested.", "Spin–orbit coupling is left out, which can move the gradients at and beside Sn. In our tests it moved some heavy elements' by next to nothing, and Bi's in Bi₂Se₃ by over half.", "The remaining notes are on the crystal's structure and ground state.", "r²SCAN puts grey tin, the reference for Sn, about 0.1 eV per atom too far below white tin, the metal (against the real difference in Mehl et al., arXiv:2010.07168). So a metal's formation energy can be about 0.1 eV too high for each Sn atom, as our fit to measured intermetallics also finds, with a wide scatter. That changes its energy above the hull only where elemental Sn is a competing phase."], "caution": "Some of these results are doubtful; see the notes after them.", "structure": {"cell": {"a": 9.506, "b": 5.876, "c": 10.105}, "sites": [["Ag", "2a", 0, 0, 0], ["Ag", "2a", 0, 0, 0.5005], ["Ag", "4c", 0.2452, 0, 0.1667], ["Ag", "4c", 0.2507, 0, 0.6685], ["Ag", "4d", 0, 0.2488, 0.7497], ["Ag", "4e", 0.5, 0.2482, 0.0816], ["Ag", "8f", 0.2468, 0.247, 0.9183], ["Ga", "2b", 0.5, 0, 0.8304], ["Sn", "2b", 0.5, 0, 0.3326]], "relaxed_in": "r²SCAN", "starting_structure": "a calculated one from the Alexandria database"}, "values": {"sites": {"Sn": {"isomer_shift_mm_per_s": 2.15, "quadrupole_splitting_mm_per_s": null}}}, "ground_state": {"method": "r²SCAN", "program": "dft", "energy_above_hull_meV_per_atom": 25, "magnetic_order": "none"}, "notes_on_the_results": {"notes": ["At Sn the quadrupole splitting comes out as 0.22 mm/s in size. That isn't given as a value, since a coarser mesh of k-points changes it by 0.06 mm/s."]}, "run_times": {"this_property": ["r²SCAN single point with electric field gradients, 2 runs (16 atoms): 17 s (336 k-points) and 52 s (847 k-points) on 16 vCPUs."]}}